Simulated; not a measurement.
{"formula": "Y2ZrIr4Ga3", "space_group": "P-4m2", "property": "orbital make-up of the electronic states", "method": {"name": "r²SCAN, with Löwdin's projections of the states", "program": "our DFT code", "known_error": "In our tests on 61 crystals, our DFT code and VASP agreed within 0.05 eV on a centre and 1 point on a share nine times in ten, but another choice of orbitals often changes a share by 10 to 60% of itself, and typically moves a centre by 0.1 eV, or by 0.3 for an early metal's d and 0.7 for a metal's p."}, "notes": ["Our DFT code projects the states on free atoms' orbitals, made orthogonal by Löwdin's method, and our own script averages over energy, so counts and shares are approximate.", "A shell's centre is the mean energy of the middle 80% of its filled states, over all its element's atoms, and its marks are the means around their 10% and 90% points. Its count includes its share of the bonds, so a formally empty shell has one too.", "Energies are from the Fermi level, and states are counted down to −12 eV, or −17 for Y 4d, Zr 4d, Ga 4s and Ga 4p. A shell may have gaps between its marks, so its centre is a mean and needn't be a level. Weight in a distant band can pull a mark far out, and the centre too.", "Densities of states are of both spins, and are converged to about 5%, except beside narrow peaks and in dips. Those at the Fermi level are averaged over about 0.1 eV, so beside a steep edge they take in its tail.", "The rest of the states lies in shells that aren't named, such as most elements' outer s, or in no orbital, as between the atoms. Most metals' empty p shells aren't projected on, so their neighbours' counts and shares take in part of that weight.", "The d shell of Y is wide enough to take in part of the neighbours' states, so its weight in the filled states and at the Fermi level can be too high.", "These states are calculated without spin–orbit coupling, which would split Ir 5d."], "values": {"filled_shells": {"Y 4d": {"electrons_per_atom": 1.8, "centre_eV": -2.74, "lower_mark_eV": -6.5, "upper_mark_eV": -0.4}, "Zr 4d": {"electrons_per_atom": 2.9, "centre_eV": -2.78, "lower_mark_eV": -5.1, "upper_mark_eV": -0.4}, "Ir 5d": {"electrons_per_atom": 8.1, "centre_eV": -2.7, "lower_mark_eV": -4.5, "upper_mark_eV": -1.2}, "Ga 4s": {"electrons_per_atom": 1.2, "centre_eV": -7.24, "lower_mark_eV": -8.8, "upper_mark_eV": -2.6}, "Ga 4p": {"electrons_per_atom": 2.3, "centre_eV": -3.29, "lower_mark_eV": -5.6, "upper_mark_eV": -0.6}}, "states_at_the_fermi_level_per_eV_per_atom": 0.44, "mean_states_per_eV_per_atom_in_ranges_from_the_fermi_level": {"−1.5 to 0 eV": 0.62, "−0.3 to 0 eV": 0.49, "0 to 0.3 eV": 0.48, "0 to 1.5 eV": 0.59}, "shares_at_the_fermi_level_percent": {"Ir 5d": 28, "Ga 4p": 23, "Y 4d": 22, "Zr 4d": 13, "Ga 4s": 3, "the rest": 11}, "states_at_the_fermi_level_per_eV_per_atom_of_its_element": {"Y 4d": 0.5, "Zr 4d": 0.58, "Ir 5d": 0.31, "Ga 4s": 0.049, "Ga 4p": 0.34}}, "structure": {"cell": {"a": 4.154, "c": 10.898}, "sites": [["Y", "2g", 0, 0.5, 0.2806], ["Zr", "1a", 0, 0, 0], ["Ir", "1c", 0.5, 0.5, 0.5], ["Ir", "1d", 0, 0, 0.5], ["Ir", "2g", 0, 0.5, 0.8509], ["Ga", "1b", 0.5, 0.5, 0], ["Ga", "2g", 0, 0.5, 0.6232]], "relaxed_in": "r²SCAN", "starting_structure": "a calculated one from the Alexandria database"}, "ground_state": {"method": "r²SCAN", "program": "our DFT code", "energy_above_hull_meV_per_atom": 65, "magnetic_order": "none"}, "notes_on_the_results": {"notes": ["Within 1.5 eV of the Fermi level the density of states, per eV and atom and averaged over about 0.1 eV, is highest (1.03) at the lower end of that range. Within 1.5 eV of the Fermi level it is lowest (0.35) at the upper end of that range."]}, "run_times": {"this_property": ["Our DFT code, r²SCAN single point with density of states (10 atoms, 324 k-points, 1,536-point k-mesh for the density of states): 19 s on 16 vCPUs (AMD EPYC)."]}}